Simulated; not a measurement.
{"formula": "LuAgO2", "space_group": "R-3m", "property": "Bader charges", "method": {"name": "r²SCAN, with Bader's analysis of the density", "program": "our DFT code", "known_error": "In our tests on over 100 crystals, our DFT code's and VASP's mean charges of an element differed by 0.01 e in the median, and by about 0.3 e at most, in perchlorates, where our DFT code's match a calculation with all the electrons."}, "notes": ["A Bader charge is not an oxidation state: in a salt it's usually smaller, and in an alloy it also counts how the atoms share the space.", "Our own script averages the atoms' charges, and gives any maximum of the density on a bond between two like atoms of a non-metal or metalloid to those atoms.", "The remaining notes are on the crystal's structure and ground state.", "r²SCAN puts Cu's and Ag's filled d levels too high, so such a compound's gap is typically 0.8 to 1.5 eV too narrow, and can close."], "structure": {"cell": {"a": 3.4, "c": 18.7}, "sites": [["Ag", "3a", 0, 0, 0], ["Lu", "3b", 0, 0, 0.5], ["O", "6c", 0, 0, 0.1106]], "relaxed_in": "r²SCAN", "starting_structure": "a calculated one from the Materials Project"}, "values": {"mean_charges_e": {"Ag": 0.49, "Lu": 2.19, "O": -1.34}, "mean_basin_volumes_Å3": {"Ag": 22.5, "Lu": 12.0, "O": 14.0}}, "ground_state": {"method": "r²SCAN", "program": "our DFT code", "energy_above_hull_meV_per_atom": 0, "magnetic_order": "none"}, "run_times": {"this_property": ["Our DFT code, r²SCAN single point with Bader charges (4 atoms, 722 k-points): 10 s on 4 vCPUs (Intel Xeon)."]}}